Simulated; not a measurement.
{"formula": "ScCu2", "space_group": "I4/mmm", "property": "relaxed structure and ground state", "method": {"name": "HSEsol", "program": "dft", "in_general": "The crystal is relaxed with density functional theory in a plane-wave PAW code, using HSEsol, a hybrid of PBEsol with a quarter of exact exchange at short range, with spin. DFT starts from a learned potential's guess (PET-MAD or PET-OMat) where that lies near the starting structure, and from the starting structure too where the guess goes far. A few collinear magnetic orders are tried wherever a moment survives, and the relaxation keeps the starting symmetry unless such an order lowers it. All this is at 0 K, for perfectly ordered crystals, without zero-point energy, spin–orbit coupling, a Hubbard U or long-range dispersion forces. Here r²SCAN relaxes each crystal first and searches its magnetic orders. HSEsol then relaxes it again on a coarser k-mesh, and its energy is corrected to the usual mesh by the change that r²SCAN shows between the two. In HSE06, where we tested it, that leaves an error of about 2 meV per atom in an insulator, and up to 20 in a metal. Where both functionals give a crystal no moments and a gap of over 0.15 eV, and r²SCAN shows that the coarser mesh displaces its structure, that is corrected in the same way.", "caveats": ["HSEsol keeps HSE06's screening length, which HSE06's authors chose partly by its agreement with 13 solids' measured band gaps."]}, "notes": ["HSEsol began from r²SCAN's result, and ran on a coarser k-mesh. Its energy is corrected to the usual mesh by the change that r²SCAN shows between the two, which in a metal leaves it uncertain by 5 to 20 meV per atom."], "values": {"volume_Å3_per_atom": 14.69, "density_g_per_cm3": 6.48, "formation_energy_eV_per_atom": -0.259, "band_gap_eV": 0.0, "magnetic_order": "none"}, "structure": {"cell": {"a": 3.26, "c": 8.296}, "sites": [["Sc", "2a", 0, 0, 0], ["Cu", "4e", 0, 0, 0.3254]], "relaxed_in": "HSEsol", "starting_structure": "a calculated one from the Materials Project", "before_relaxation": {"space_group": "I4/mmm", "cell": {"a": 3.276, "c": 8.326}, "sites": [["Sc", "2a", 0, 0, 0], ["Cu", "4e", 0, 0, 0.3262]]}}, "notes_on_the_results": {"notes": ["Relaxed ScCu₂: space group I4/mmm, 3 atoms in the primitive cell, 14.69 Å³ per atom, 6.48 g/cm³", "Neighbours: Sc has 10 Cu (2 at 2.70 and 8 at 2.72 Å) and 4 Sc at 3.26 Å. Cu has 5 Cu (4 at 2.62 and 1 at 2.90 Å) and 5 Sc (1 at 2.70 and 4 at 2.72 Å).", "Formation energy: −0.259 eV per atom, from hcp Sc (space group P6_3/mmc, ferromagnetic in the lowest state that our search found in HSEsol, unlike the real metal) and fcc Cu (space group Fm-3m).", "Magnetism: no moments. No lower state with moments came from a search in r²SCAN.", "r²SCAN had relaxed the crystal to 14.83 Å³ per atom.", "Band gap (HSEsol): none, so it is a metal."]}, "run_times": {"this_calculation": ["r²SCAN single point, 6 runs (3 atoms): from 3 s (200 k-points, spin-polarised) to 11 s (864 k-points, spin-polarised, light settings) on 4 vCPUs, summing to 31 s.", "r²SCAN relaxation, 2 runs (3 atoms): 5 s (864 k-points, 7 steps) and 15 s (4,800 k-points, 5 steps) on 4 vCPUs.", "HSEsol relaxation (3 atoms, 512 k-points, 4 steps): 79 s on 16 vCPUs (AMD EPYC).", "Together these used 24 vCPU-minutes."]}}